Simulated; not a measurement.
{"formula": "Ni5Pt7", "space_group": "Pm", "property": "Bader charges", "method": {"name": "r²SCAN, with Bader's analysis of the density", "program": "our DFT code", "known_error": "In our tests on over 100 crystals, our DFT code's and VASP's mean charges of an element differed by 0.01 e in the median, and by about 0.3 e at most, in perchlorates, where our DFT code's match a calculation with all the electrons."}, "notes": ["Sites are numbered by element in the order of the structure's list, and are given only where an element's atoms differ by 0.05 e or more.", "A Bader charge is not an oxidation state: in a salt it's usually smaller, and in an alloy it also counts how the atoms share the space.", "Our own script averages the atoms' charges, and gives any maximum of the density on a bond between two like atoms of a non-metal or metalloid to those atoms.", "Electrons between the atoms, as in an electride, count as an atom's unless the density has a maximum there.", "The values leave out spin–orbit coupling.", "The remaining notes are on the crystal's structure and ground state.", "r²SCAN can give a metal moments that are too large, or that the real one lacks, and can choose the wrong order."], "values": {"mean_charges_e": {"Ni": 0.37, "Pt": -0.27}, "charges_of_unlike_sites_e": {"Ni1": 0.38, "Ni2": 0.38, "Ni3": 0.38, "Ni4": 0.32, "Ni5": 0.4, "Pt1": -0.33, "Pt2": -0.17, "Pt3": -0.14, "Pt4": -0.14, "Pt5": -0.28, "Pt6": -0.37, "Pt7": -0.42}, "mean_basin_volumes_Å3": {"Ni": 10.4, "Pt": 16.0}}, "structure": {"cell": {"a": 6.528, "b": 2.717, "c": 9.239, "beta": 90.83}, "sites": [["Ni", "1a", 0, 0, 0], ["Ni", "1a", 0.3274, 0, 0.3209], ["Ni", "1a", 0.655, 0, 0.168], ["Ni", "1b", 0.3366, 0.5, 0.087], ["Ni", "1b", 0.9999, 0.5, 0.7605], ["Pt", "1a", 0.316, 0, 0.847], ["Pt", "1a", 0.6743, 0, 0.6757], ["Pt", "1a", 0.9943, 0, 0.498], ["Pt", "1b", 0.3283, 0.5, 0.582], ["Pt", "1b", 0.6484, 0.5, 0.4005], ["Pt", "1b", 0.6728, 0.5, 0.9362], ["Pt", "1b", 1.006, 0.5, 0.2339]], "relaxed_in": "r²SCAN", "starting_structure": "a calculated one from the Alexandria database"}, "ground_state": {"method": "r²SCAN", "program": "our DFT code", "energy_above_hull_meV_per_atom": 48, "magnetic_order": "ferromagnetic"}, "run_times": {"this_property": ["Our DFT code, r²SCAN single point with Bader charges (12 atoms, 520 k-points, spin-polarised): 3.8 min on 16 vCPUs (Intel Xeon)."]}}